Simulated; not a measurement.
{"formula": "HfGe2O6", "space_group": "C2/c", "property": "point defect", "of": {"defect": "interstitial H"}, "method": {"name": "HSE06 supercell at one k-point, with the atoms held where r²SCAN left them after a search in PBEsol, and corrected for its size", "program": "VASP 6.6.1, with our DFT code for the band gap and the permittivities, and pydefect 0.10.1 for the correction", "known_error": "This sort of defect wasn't checked systematically, but donors' levels deeper than 0.1 eV were 0.3 eV from measured ones on average, and anion vacancies' 0.5 eV."}, "notes": ["Charges from +1 to −1 were calculated, in a supercell of 72 atoms whose images lie 10.2 Å apart. There, at one mean-value k-point, away from Γ, VASP relaxed eleven defect structures with PBEsol, and then, with r²SCAN, the best at each charge that the defect held. A relaxation stops, often at its first step in the second functional, once it is predicted to gain under 4 meV more in the first or 8 meV in the second, and that gain is counted. One that runs out of steps may have up to 50 meV left. The size correction (after Kumagai and Oba) uses a static permittivity of 7.5 to 9.1 by axis.", "Only its likeliest places were calculated, so a lower one may have been missed. Only the nearest neighbours are listed, so longer bonds may be left out.", "The remaining notes are on the crystal's structure and ground state.", "The gap in r²SCAN is typically 20 to 30% too narrow, by our tests."], "caution": "Some of these results are doubtful; see the notes after them.", "structure": {"cell": {"a": 10.187, "b": 9.296, "c": 5.649, "beta": 109.46}, "sites": [["Hf", "4e", 0, 0.107, 0.25], ["Ge", "8f", 0.2012, 0.417, 0.2505], ["O", "8f", 0.1147, 0.0627, 0.6298], ["O", "8f", 0.134, 0.4913, 0.953], ["O", "8f", 0.1456, 0.2405, 0.2303]], "relaxed_in": "r²SCAN", "starting_structure": "a calculated one from the Alexandria database"}, "values": {"host_band_gap_eV": 5.96, "stable_charges": [1, -1], "transition_levels": [{"charges": "+1/-1", "above_valence_band_eV": 4.33, "below_conduction_band_eV": 1.63}]}, "ground_state": {"method": "r²SCAN", "program": "our DFT code", "energy_above_hull_meV_per_atom": 63, "magnetic_order": "none"}, "notes_on_the_results": {"notes": ["VASP then ran HSE06 on five of the defect's structures and on the perfect cell, with the atoms held. Those are the states that were stable in r²SCAN or might become so, and the hybrid hasn't tested any other charge. The valence-band top is the perfect cell's highest level, moved by r²SCAN's step from its k-point to the true top, and the gap of 6.0 eV is HSE06's by our DFT code. These values leave out spin–orbit coupling, which hardly changes the ground state's gap.", "As the Fermi level rises through the gap, the defect's charge goes from +1 to −1. (+1/−1) lies 4.33 eV above the valence-band top and 1.63 eV below the conduction-band bottom. It takes more than one electron at once (negative U), and there the charge 0 lies 0.62 eV higher.", "Counting from the valence-band top, the study from r²SCAN's energies, in the same gap, has (+1/−1) at 4.17 eV.", "At a charge of +1, it has 1 O at 0.99 Å. At a charge of −1, it has 1 O at 0.98 Å, and one O atom has moved 2.1 Å off its site.", "In r²SCAN the lowest state at a charge of −1 came from the proton's own structure, and lies 0.58 eV below the best from the other starting structures. From +1 to that state the H stays bonded to O, and one Ge–O bond lengthens from 1.88 to 3.20 Å.", "HSE06 often makes so wide a gap too narrow, by a few tenths of an eV or, in the widest, by over 2 eV, so levels may lie further from one edge or both than is given, and one just inside the true gap may be missed."]}, "run_times": {"this_property": ["Our DFT code, r²SCAN single point (18 atoms, 36 k-points): 16 s on 4 vCPUs (Intel Xeon Platinum 8259CL).", "Our DFT code, HSE06 single point (18 atoms, 24 k-points): 44 s on 16 vCPUs (AMD EPYC).", "Our DFT code, r²SCAN single point with band energies (18 atoms, 75 k-points, bands at 4 k-points): 16 s on 4 vCPUs (AMD EPYC).", "Our DFT code, r²SCAN DFPT Γ-point phonons, permittivity and Born charges with their ground state (18 atoms, 36 k-points, further k-points of its own for the field's response): 46 s on 16 vCPUs (AMD EPYC).", "pydefect, finite-size charge corrections, 24 runs: 2 to 4 s each on 4 vCPUs (AMD EPYC), summing to 68 s.", "Its runs, timed or not, include those on the perfect crystal, and the semilocal search for the defect's structures."]}}